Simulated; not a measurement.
{"formula": "ZnNiGaO4", "space_group": "C2/c", "property": "dielectric response", "method": {"name": "r²SCAN+U (U = 2.4 eV on Ni) finite displacements for the vibrations and the Born charges, by forces and Berry phases, and HSE06 perturbation theory for the electronic permittivity, at 0 K, in its magnetic order and averaged over that order's domains", "program": "dft", "known_error": "In our tests of this method on magnetic insulators in which HSE06 gave a value, most of them with a U, the electronic permittivity was typically 5% from the measured one (12 crystals, whose mean errors reached 10%), and the static one typically 7% (15, many measured at room temperature, whose mean errors reached 21%)."}, "notes": ["Perturbation theory here doesn't take r²SCAN with spin, so the electronic permittivity is HSE06's, on the same structure.", "The indices and the reflectance, at normal incidence, hold well below the gap and above the vibrations, and the polarisability is by Clausius and Mossotti's relation. A single permittivity is a mean over directions, and the single index and the reflectance follow from the mean electronic permittivity. The principal indices are listed lowest first, and the birefringence is their spread.", "Tensors have x along a and y in the plane of a and b, and a Born tensor is that of the atom at its site's listed position, with a row for each direction of the field. An element's sites are numbered in the structure's order.", "The listed frequencies are harmonic, at Γ and transverse, with each degenerate set given once. Stability away from Γ wasn't calculated.", "The remaining notes are on the crystal's structure and ground state.", "In our tests on oxides, the gap in r²SCAN with a U missed measured ones by 0.5 eV on average, and was about as often too wide as too narrow.", "r²SCAN+U can choose the wrong magnetic order, or give one to a crystal that really has none.", "With a U, an order of the d orbitals can distort a crystal far more than it really does."], "caution": "Some of these results are doubtful; see the notes after them.", "values": {"static_permittivity": 10.1, "electronic_permittivity": 4.79, "ionic_permittivity": 5.33, "refractive_index": 2.19, "principal_refractive_indices": [2.072, 2.21, 2.281], "birefringence": 0.209, "reflectance_below_the_gap": 0.139, "electronic_polarisability_Å3_per_formula_unit": 9.42, "static_permittivity_tensor": [[10.6, 0, 0.4], [0, 9.58, 0], [0.4, 0, 10.2]], "electronic_permittivity_tensor": [[5.18, 0, 0.13], [0, 4.88, 0], [0.13, 0, 4.31]], "born_charges_e": [{"site": "Zn", "mean": 2.33, "tensor": [[2.45, 0, -0.39], [0, 2.42, 0], [-0.11, 0, 2.1]]}, {"site": "Ni", "mean": 1.96, "tensor": [[2.01, 0.45, 0.84], [0.39, 1.87, 0.24], [0.15, 0.21, 1.99]]}, {"site": "Ga", "mean": 3.15, "tensor": [[3.11, 1.21, -0.18], [1.2, 3.14, -1.1], [-0.14, -0.23, 3.2]]}, {"site": "O1", "mean": -1.87, "tensor": [[-2.22, -0.04, 0.01], [-0.09, -1.55, 0.01], [0.16, -0.09, -1.84]]}, {"site": "O2", "mean": -1.84, "tensor": [[-1.57, -0.07, -0.14], [0.02, -2.16, 0.04], [-0.11, 0.07, -1.8]]}], "infrared_active_frequencies_cm-1": [148, 151, 167, 172, 189, 196, 246, 262, 308, 309, 332, 375, 382, 423, 430, 474, 518, 530, 537, 556, 597, 610, 618, 686], "permittivity_that_each_adds": [0.23, 0.01, 0.09, 0.18, 0.43, 0.06, 0.06, 0.06, 0.23, 0.5, 0.24, 0.32, 1.17, 0.07, 0.19, 0.17, 0.19, 0.48, 0.29, 0.01, 0.06, 0.13, 0.13, 0.0], "other_optical_frequencies_cm-1": [172, 178, 182, 321, 329, 353, 364, 384, 441, 472, 480, 575, 577, 617, 691], "highest_polar_longitudinal_frequency_cm-1": 688}, "structure": {"cell": {"a": 8.136, "b": 8.109, "c": 5.897, "beta": 133.43}, "sites": [["Zn", "4e", 0, 0.38, 0.25], ["Ni", "4c", 0.25, 0.25, 0], ["Ga", "4a", 0, 0, 0], ["O", "8f", 0.0126, 0.2402, 0.9914], ["O", "8f", 0.2262, 0.0154, 0.9675]], "relaxed_in": "r²SCAN+U (U = 2.4 eV on Ni)", "starting_structure": "a calculated one from the Alexandria database"}, "ground_state": {"method": "r²SCAN+U", "program": "dft", "energy_above_hull_meV_per_atom": 2, "magnetic_order": "antiferromagnetic", "kind_of_order_is_decided_in_this_method": false}, "notes_on_the_results": {"notes": ["Of the 5.33 that the ions add to the mean permittivity, 1.17 comes from the vibration at 382 cm⁻¹ (kinetic energy 70% O and 25% Ni), 0.50 from that at 309 cm⁻¹ (39% Ga, 31% Ni, 19% Zn and 11% O) and 0.48 from that at 530 cm⁻¹ (70% O and 27% Ni). The lowest vibration that adds 0.1 or more is at 148 cm⁻¹ (62% Ga, 22% Ni and 11% O), and adds 0.23. The polar vibrations' mean frequency, weighted by what each adds and taken over inverse squares, is 292 cm⁻¹.", "The lowest optical vibration's kinetic energy is 62% Ga, 22% Ni and 11% O, and the highest one's 100% O.", "Where the gap without exact exchange is narrow or closed, as it is here, HSE06's electronic permittivity can be far off.", "The structure's symmetry forbids piezoelectricity.", "For comparison, the crystal was relaxed again and calculated wholly in PBEsol, with a U of 6.2 eV on Ni. Its volume there is 0.4% larger. Its gap on the k-mesh is then 0.14 eV. That gives a mean electronic permittivity of 9.97 and a static one of 15.4, with the lowest vibration at 142 cm⁻¹. That relaxation, and any run in PBEsol with phonons or Berry phases, count in this record's times, but not in its values.", "The remaining notes are on the crystal's structure and ground state.", "The crystal's relaxation began in space group Imma with 14 atoms in the primitive cell, and didn't keep that symmetry.", "The magnetic order is undecided, since the lowest states are too close to rank with confidence.", "The gap depends on the order: in r²SCAN+U and on the same k-points, another state, with a net moment of 1.0 μB per formula unit, has a gap that is 0.14 eV narrower.", "Against the structure on which the magnetic orders were first compared, the lowest one's relaxation strains the crystal by up to 3.0% and shifts atoms by up to 0.07 Å."]}, "run_times": {"this_property": ["r²SCAN+U finite-difference Γ-point phonons with their ground state (14 atoms, 300 k-points, spin-polarised): 27 min on 16 vCPUs (AMD EPYC).", "r²SCAN+U single point with Berry-phase polarisation, 43 runs (14 atoms, 7×7×7 k-mesh, spin-polarised): 29 to 57 s each on 16 vCPUs (AMD EPYC), summing to 31 min.", "HSE06 single point (14 atoms, 60 k-points, spin-polarised): 5.8 min on 16 vCPUs (AMD EPYC).", "HSE06 DFPT permittivity and Born charges with their ground state (14 atoms, 60 k-points, further k-points of its own for the field's response, spin-polarised): 5.6 min on 32 vCPUs (AMD EPYC).", "PBEsol+U single point, 5 runs (spin-polarised): from 14 s (28 atoms, 32 k-points) to 42 s (28 atoms, 192 k-points) on 16 vCPUs (AMD EPYC), summing to 2.1 min.", "PBEsol+U search for the lowest filling of the orbitals (28 atoms, 8 k-points, spin-polarised, light settings): 26 s on 4 vCPUs (AMD EPYC).", "PBEsol+U relaxation (28 atoms, 72 k-points, spin-polarised, 8 steps): 74 s on 16 vCPUs (AMD EPYC).", "PBEsol+U single point with band energies, 3 runs (14 atoms, 300 k-points, spin-polarised): from 16 s (bands at 30 k-points) to 34 s (bands at 455 k-points) on 16 vCPUs (AMD EPYC), summing to 67 s.", "PBEsol+U DFPT Γ-point phonons, permittivity and Born charges with their ground state (14 atoms, 300 k-points, 8×8×8 k-mesh for the density and further k-points of its own for the field's response, spin-polarised): 11 min on 16 vCPUs (AMD EPYC).", "Together these used 24 vCPU-hours."]}}